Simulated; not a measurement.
{"series": "surface segregation, as the face changes (dopant: O; its sublattice: anion sites; crystal: InP; cover: none)", "what_changes": "the face", "about": "These values are gathered from the members' own records, and the series may have further members that aren't given here. A pair of members is compared in the methods that have both. The methods disagree on it if two put it in opposite orders, each by more than any stated margin, and it's otherwise too close to tell if one is within that margin. Signs are counted likewise. A percentage is null where the mean size is within the margin. Agreement between methods doesn't show that they're right.", "quantities": [{"quantity": "the segregation energy from a deep layer to the lowest site in the outermost layer of the atoms that it replaces, with any cover left in place, in eV", "methods_and_checks": ["Plane-wave PAW DFT on slabs in the DFT code, with no zero-point terms. The structures were relaxed with r²SCAN+rVV10, and any other method is a single point on those. This sort of step missed our check against measurements. Against 6 measured segregation enthalpies on Si(001) and Ge(001), r²SCAN+rVV10 was off by 0.29 eV on average (53% of their mean size), and too low in 4. On the same structures the error was 0.30 eV (53%) in HSE06-D3(BJ), 0.26 eV (47%) in rev-vdW-DF2, 0.28 eV (51%) in RPBE. Of 9 differences over 0.3 eV between those cases, r²SCAN+rVV10 had the right sign in 8, and was off by 0.39 eV (72%) on average. The references are all one laboratory's, from growth that may not have reached equilibrium, and no compound was checked. RPBE has no dispersion term, so can put a state that dispersion binds, as it does a large adsorbed molecule, far too high. The methods' agreement is therefore also counted without it. "], "members": [{"member": "(001)-2×4 with mixed dimers", "note": "Its own record lists a doubt.", "r²SCAN+rVV10": -0.55, "HSE06-D3(BJ)": -0.7, "rev-vdW-DF2": -0.44, "RPBE": -0.43}, {"member": "(110)", "r²SCAN+rVV10": -0.75, "HSE06-D3(BJ)": -0.9, "rev-vdW-DF2": -0.59, "RPBE": -0.63}], "agreement": {"margin": 0.03, "all methods but RPBE": {"on_each_member's_sign": {"agree": 2, "disagree": 0}, "on_each_pair's_order": {"agree": 1, "disagree": 0}}, "all methods": {"on_each_member's_sign": {"agree": 2, "disagree": 0}, "on_each_pair's_order": {"agree": 1, "disagree": 0}}, "HSE06-D3(BJ) against r²SCAN+rVV10": {"on_each_member's_sign": {"agree": 2, "disagree": 0}, "on_each_pair's_order": {"agree": 1, "disagree": 0}, "mean_difference": -0.15, "mean_absolute_difference_as_percent_of_the_mean_size": 23.1, "mean_absolute_difference_in_changes_between_members_as_percent_of_their_mean_size": 0.0}, "rev-vdW-DF2 against r²SCAN+rVV10": {"on_each_member's_sign": {"agree": 2, "disagree": 0}, "on_each_pair's_order": {"agree": 1, "disagree": 0}, "mean_difference": 0.135, "mean_absolute_difference_as_percent_of_the_mean_size": 20.8, "mean_absolute_difference_in_changes_between_members_as_percent_of_their_mean_size": 25.0}, "RPBE against r²SCAN+rVV10": {"on_each_member's_sign": {"agree": 2, "disagree": 0}, "on_each_pair's_order": {"agree": 1, "disagree": 0}, "mean_difference": 0.12, "mean_absolute_difference_as_percent_of_the_mean_size": 18.5, "mean_absolute_difference_in_changes_between_members_as_percent_of_their_mean_size": 0.0}}}, {"quantity": "the segregation energy from a deep layer to the lowest site in the second outermost layer of the atoms that it replaces, with any cover left in place, in eV", "methods_and_checks": ["Plane-wave PAW DFT on slabs in the DFT code, with no zero-point terms. The structures were relaxed with r²SCAN+rVV10, and any other method is a single point on those. This sort of step missed our check against measurements. Against 6 measured segregation enthalpies on Si(001) and Ge(001), r²SCAN+rVV10 was off by 0.29 eV on average (53% of their mean size), and too low in 4. On the same structures the error was 0.30 eV (53%) in HSE06-D3(BJ), 0.26 eV (47%) in rev-vdW-DF2, 0.28 eV (51%) in RPBE. Of 9 differences over 0.3 eV between those cases, r²SCAN+rVV10 had the right sign in 8, and was off by 0.39 eV (72%) on average. The references are all one laboratory's, from growth that may not have reached equilibrium, and no compound was checked. RPBE has no dispersion term, so can put a state that dispersion binds, as it does a large adsorbed molecule, far too high. The methods' agreement is therefore also counted without it. "], "members": [{"member": "(001)-2×4 with mixed dimers", "note": "Its own record lists a doubt.", "r²SCAN+rVV10": -0.72, "HSE06-D3(BJ)": -0.77, "rev-vdW-DF2": -0.54, "RPBE": -0.61}, {"member": "(110)", "r²SCAN+rVV10": -0.21, "HSE06-D3(BJ)": -0.22, "rev-vdW-DF2": -0.19, "RPBE": -0.2}], "agreement": {"margin": 0.03, "all methods but RPBE": {"on_each_member's_sign": {"agree": 2, "disagree": 0}, "on_each_pair's_order": {"agree": 1, "disagree": 0}}, "all methods": {"on_each_member's_sign": {"agree": 2, "disagree": 0}, "on_each_pair's_order": {"agree": 1, "disagree": 0}}, "HSE06-D3(BJ) against r²SCAN+rVV10": {"on_each_member's_sign": {"agree": 2, "disagree": 0}, "on_each_pair's_order": {"agree": 1, "disagree": 0}, "mean_difference": -0.03, "mean_absolute_difference_as_percent_of_the_mean_size": 6.5, "mean_absolute_difference_in_changes_between_members_as_percent_of_their_mean_size": 7.8}, "rev-vdW-DF2 against r²SCAN+rVV10": {"on_each_member's_sign": {"agree": 2, "disagree": 0}, "on_each_pair's_order": {"agree": 1, "disagree": 0}, "mean_difference": 0.1, "mean_absolute_difference_as_percent_of_the_mean_size": 21.5, "mean_absolute_difference_in_changes_between_members_as_percent_of_their_mean_size": 31.4}, "RPBE against r²SCAN+rVV10": {"on_each_member's_sign": {"agree": 2, "disagree": 0}, "on_each_pair's_order": {"agree": 1, "disagree": 0}, "mean_difference": 0.06, "mean_absolute_difference_as_percent_of_the_mean_size": 12.9, "mean_absolute_difference_in_changes_between_members_as_percent_of_their_mean_size": 19.6}}}]}